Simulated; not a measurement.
{"formula": "BaPbSi2O6", "space_group": "Cmcm", "property": "surface energy and band edges", "of": {"face": "(0 1 0)", "termination": "Ba, with 4 O at 1.11 Å beneath it as cut"}, "method": {"name": "r²SCAN on a slab, with HSE06 for the band edges that are marked so", "program": "dft", "known_error": "In our tests on ten faces, ionisation energies were on average 0.4 eV off in HSE06 and 0.8 in r²SCAN, and up to 1.1 and 1.7 too low (MgO), and seven faces' affinities 0.3 and 0.4 eV off on average, and up to 0.9 and 1.2; the surface energy is untested."}, "notes": ["The band edges are the crystal's own, and leave out the face's states in the gap.", "The cut breaks 19.8 Ba–O (2.86 Å) bonds per nm², for the two new faces together.", "The slab is bare and stoichiometric. A learned potential (PET-OMat) chose its cut and starting positions, from which r²SCAN relaxed it, with its middle held. A reconstruction may have been missed.", "The remaining notes are on the crystal's structure and ground state.", "The gap in r²SCAN is typically 20 to 30% too narrow, by our tests.", "With spin–orbit coupling a gap in r²SCAN is usually too narrow, so it needn't be nearer the real one than the gap without."], "values": {"surface_energy_J_per_m2": 0.66, "ionisation_energy_eV": 4.7, "electron_affinity_eV": 0.29, "ionisation_energy_hse06_eV": 5.21, "electron_affinity_hse06_eV": 0.07, "filled_surface_states_above_valence_top_eV": 0.12, "tensile_surface_stress_averaged_over_directions_N_per_m": -0.5, "outer_atoms_move_out_from_slab_middle_A": {"Ba": -0.47}}, "structure": {"cell": {"a": 5.527, "b": 15.481, "c": 7.326}, "sites": [["Ba", "4c", 0, 0.281, 0.25], ["Pb", "4c", 0, 0.5743, 0.25], ["Si", "8f", 0, 0.1043, 0.5298], ["O", "4a", 0, 0, 0], ["O", "4c", 0, 0.876, 0.25], ["O", "16h", 0.2422, 0.1476, 0.0504]], "relaxed_in": "r²SCAN", "starting_structure": "a measured one from the Crystallography Open Database", "slab": {"atoms": 60, "thickness_A": 23.2, "surface_cell": {"a": 5.53, "b": 7.33, "gamma": 90.0}}}, "ground_state": {"method": "r²SCAN", "program": "dft", "energy_above_hull_meV_per_atom": 0, "magnetic_order": "none"}, "notes_on_the_results": {"notes": ["The values leave out spin–orbit coupling, which takes the crystal's gap from 4.41 to 4.21 eV, and can move both band edges."]}, "run_times": {"this_property": ["The learned potential PET-OMat, first guess at the structure, which DFT may not use (20 atoms): 11 s on 4 vCPUs (AMD EPYC).", "The learned potential PET-OMat, screening and relaxations of candidate slabs, 3 runs (at most 128 atoms): from 7.4 min (1 face) to 22 min (13 faces) on 16 vCPUs (AMD EPYC), summing to 37 min.", "r²SCAN relaxation in a fixed cell, 6 runs (cell with vacuum): from 17 s (60 atoms, 9 k-points, 2 steps) to 72 s (100 atoms, 6 k-points, 8 steps) on 16 vCPUs (AMD EPYC), summing to 3.5 min.", "r²SCAN single point, 6 runs: from 13 s (20 atoms, 45 k-points) to 48 s (40 atoms, 12 k-points, cell with vacuum) on 4 vCPUs, summing to 2.5 min.", "r²SCAN single point, 6 runs (cell with vacuum): from 16 s (40 atoms, 9 k-points) to 41 s (100 atoms, 6 k-points) on 16 vCPUs (AMD EPYC), summing to 2.2 min.", "r²SCAN single point with band energies, 3 runs (cell with vacuum): from 33 s (60 atoms, 12 k-points, bands at 22 k-points) to 99 s (100 atoms, 6 k-points, bands at 14 k-points) on 16 vCPUs (AMD EPYC), summing to 3.1 min.", "r²SCAN single point with band energies (20 atoms, 36 k-points, bands at 1 k-point): 9 s on 4 vCPUs (Intel Xeon).", "HSE06 single point with band energies (20 atoms, 36 k-points, bands at 4 k-points): 26 s on 16 vCPUs (AMD EPYC).", "HSE06 single point, 3 runs (cell with vacuum): from 37 s (40 atoms, 6 k-points) to 83 s (60 atoms, 4 k-points) on 16 vCPUs (AMD EPYC), summing to 2.7 min.", "Together these used 13 vCPU-hours.", "These runs were for 3 cuts of its faces together."]}}